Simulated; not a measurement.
{"formula": "LiSrTa2O6(OH)", "space_group": "Ama2", "property": "refractive index and optical absorption", "method": {"name": "r²SCAN by independent particles, moved to HSE06's gap, without excitons, local fields, phonons or spin–orbit coupling", "program": "dft", "known_error": "In our tests on 54 crystals with direct gaps over 1.2 eV, it missed the refractive index measured below the gap by 3% on average, while Abbe numbers were about a quarter too high, and absorption near the edge was often only half the measured."}, "notes": ["The onsets share the error of HSE06's gap. In our tests on 25 oxides of early transition metals to which it gave 2 to 4 eV, HSE06 missed the measured gap, mostly an edge of absorption, by 0.4 eV on average, and was usually too wide.", "The remaining notes are on the crystal's structure and ground state.", "The gap in r²SCAN is typically 20 to 30% too narrow, by our tests."], "values": {"refractive_index_at_long_wavelengths": 1.97, "electronic_permittivity": 3.88, "refractive_index_at_589_nm": 2.01, "refractive_index_at_589_nm_by_polarisation": {"along a": 2.02, "along b": 2.02, "along c": 2.0}, "birefringence_at_long_wavelengths": 0.019, "birefringence_at_589_nm": 0.027, "abbe_number": 31, "onset_of_direct_absorption_at_1_per_μm_eV": 4.67, "onset_above_band_gap_eV": 0.78, "onset_of_direct_absorption_at_10_per_μm_eV": 5.05, "direct_absorption_at_589_nm_per_μm": 0, "efficiency_of_an_ideal_solar_cell_0.5_μm_thick_by_direct_absorption_percent": 0.0}, "structure": {"cell": {"a": 5.562, "b": 5.531, "c": 18.736}, "sites": [["Li", "4a", 0, 0, 0], ["Sr", "4b", 0.25, 0.2483, 0.2437], ["Ta", "4b", 0.25, 0.2489, 0.6316], ["Ta", "4b", 0.25, 0.2478, 0.8587], ["O", "4a", 0, 0, 0.1239], ["O", "4a", 0, 0, 0.346], ["O", "4a", 0, 0, 0.6433], ["O", "4a", 0, 0, 0.8323], ["O", "4b", 0.25, 0.2054, 0.9539], ["O", "4b", 0.25, 0.2311, 0.5242], ["O", "4b", 0.25, 0.2863, 0.7351], ["H", "4b", 0.25, 0.0777, 0.4992]], "relaxed_in": "r²SCAN", "starting_structure": "a calculated one from the Materials Cloud three-dimensional crystals database, as copied in the data set Massive Atomic Diversity"}, "ground_state": {"method": "r²SCAN", "program": "dft", "energy_above_hull_meV_per_atom": 19, "magnetic_order": "none"}, "notes_on_the_results": {"notes": ["Every transition is moved up by 0.95 eV, which makes the least direct gap 3.88 eV, as in HSE06. That is also its band gap.", "The transition across r²SCAN's least direct gap, at Γ, is forbidden or nearly so: its Kane energy 2|p|²/m is under 0.01 eV. The first transition at that point whose mean Kane energy is 1 eV or more lies 0.97 eV higher.", "Direct absorption that is under 1 per μm, but can still matter in a thick piece, begins at the least direct gap of 3.88 eV.", "Some polarisation reaches 1 per μm at 4.45 eV, and at 5.40 eV all of them do, a spread of 0.95 eV. By axis, it is first reached at 4.45 eV along a, 4.49 eV along b and 5.40 eV along c. In between, the strongest absorption falls back to 1.4 per μm, at 4.62 eV.", "Up to 11 eV, the mean ε₂, smoothed, has a peak of 5.7 at 7.3 eV."]}, "run_times": {"this_property": ["HSE06 single point with band energies (24 atoms, 36 k-points, bands at 3 k-points): 54 s on 16 vCPUs (AMD EPYC).", "r²SCAN single point with independent-particle optics, 2 runs (24 atoms, 75 k-points): 37 s (1 k-point for the optics, 66 empty bands) and 11 min (96 empty bands) on 4 vCPUs (AMD EPYC).", "Together these used 60 vCPU-minutes."]}}